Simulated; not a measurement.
{"formula": "Sr3Pt4Sb4", "space_group": "Immm", "property": "Bader charges", "method": {"name": "r²SCAN+rVV10, with Bader's analysis of the density", "program": "our DFT code", "known_error": "In our tests on over 100 crystals, our DFT code's and VASP's mean charges of an element differed by 0.01 e in the median, and by about 0.3 e at most, in perchlorates, where our DFT code's match a calculation with all the electrons."}, "notes": ["Sites are numbered by element in the order of the structure's list, and are given only where an element's atoms differ by 0.05 e or more.", "A Bader charge is not an oxidation state: in a salt it's usually smaller, and in an alloy it also counts how the atoms share the space.", "Our own script averages the atoms' charges, and gives any maximum of the density on a bond between two like atoms of a non-metal or metalloid to those atoms.", "Electrons between the atoms, as in an electride, count as an atom's unless the density has a maximum there.", "The values leave out spin–orbit coupling."], "values": {"mean_charges_e": {"Sr": 1.46, "Pt": -1.14, "Sb": 0.05}, "charges_of_unlike_sites_e": {"Pt1": -1.1, "Pt2": -1.18, "Sb1": 0.36, "Sb2": -0.26}, "mean_basin_volumes_Å3": {"Sr": 19.6, "Pt": 28.6, "Sb": 26.6}}, "structure": {"cell": {"a": 4.667, "b": 4.672, "c": 25.662}, "sites": [["Sr", "2a", 0, 0, 0], ["Sr", "4j", 0.5, 0, 0.3566], ["Pt", "4i", 0, 0, 0.4475], ["Pt", "4j", 0.5, 0, 0.1989], ["Sb", "4i", 0, 0, 0.25], ["Sb", "4j", 0.5, 0, 0.0957]], "relaxed_in": "r²SCAN+rVV10", "starting_structure": "a calculated one from the Alexandria database"}, "ground_state": {"method": "r²SCAN+rVV10", "program": "our DFT code", "energy_above_hull_meV_per_atom": 67, "magnetic_order": "none"}, "run_times": {"this_property": ["Our DFT code, r²SCAN+rVV10 single point with Bader charges (11 atoms, 324 k-points): 29 s on 16 vCPUs (Intel Xeon)."]}}